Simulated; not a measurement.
{"formula": "Tl2Sr(TeO3)2", "space_group": "C2/m", "property": "spin–orbit splittings at the band edges", "method": {"name": "r²SCAN with spin–orbit coupling", "program": "dft", "known_error": "In our tests on 11 semiconductors with no atom heavier than tellurium, r²SCAN's split-off energies were typically 5% under the measured ones (in Carrier and Wei, arXiv:cond-mat/0403409), while its gaps are usually too narrow, and its spin splittings have had only one test against measurement (Sakano et al., arXiv:1205.3005)."}, "notes": ["The bands, and so the gap, were made self-consistent with spin–orbit coupling, with no atom moved.", "The crystal has an inversion, which with time reversal keeps every level twofold, so no band's spins are split.", "Coordinates of k are in the reciprocal axes of the conventional cell.", "The remaining notes are on the crystal's structure and ground state.", "The gap in r²SCAN+rVV10 is typically 20 to 30% too narrow, by our tests."], "caution": "The crystal's structure or ground state is in some doubt; see the notes after the results.", "structure": {"cell": {"a": 9.73, "b": 6.449, "c": 7.49, "beta": 111.69}, "sites": [["Tl", "4i", 0.216, 0, 0.6531], ["Sr", "2a", 0, 0, 0], ["Te", "4i", 0.4108, 0, 0.2487], ["O", "4i", 0.2619, 0, 0.0066], ["O", "8j", 0.035, 0.2822, 0.2417]], "relaxed_in": "r²SCAN+rVV10", "starting_structure": "a calculated one from the Alexandria database"}, "values": {"r²SCAN_gap_without_the_coupling_eV": 1.91, "r²SCAN_gap_with_the_coupling_eV": 1.83, "valence_top_at": "zone-boundary point k = (1, 0, 0)", "conduction_bottom_at": "zone-boundary point k = (1, 0, −0.5)", "valence_spin_splitting_meV": 0, "valence_spin_splitting_coefficient_α_eV_Å": 0, "conduction_spin_splitting_meV": 0, "conduction_spin_splitting_coefficient_α_eV_Å": 0}, "ground_state": {"method": "r²SCAN+rVV10", "program": "dft", "energy_above_hull_meV_per_atom": 76, "magnetic_order": "none"}, "notes_on_the_results": {"notes": ["Without the coupling, neither edge is a threefold level that lies clear of the other bands, so no split-off energy is given.", "The remaining notes are on the crystal's structure and ground state.", "The crystal's relaxation moved far from the starting structure."]}, "run_times": {"this_property": ["r²SCAN single point, 2 runs (11 atoms): 9 s (48 k-points) and 26 s (192 k-points) on 4 vCPUs (Intel Xeon).", "r²SCAN single point with band energies (11 atoms, 48 k-points, bands at 107 k-points): 9 s on 16 vCPUs (Intel Xeon).", "r²SCAN single point with band energies (11 atoms, 48 k-points, bands at 53 k-points): 23 s on 4 vCPUs (Intel Xeon).", "r²SCAN+SOC single point with band energies (11 atoms, 48 k-points, with a search for the band edges over many further k-points): 6 s on 16 vCPUs (AMD EPYC).", "Together these used 7.9 vCPU-minutes."]}}